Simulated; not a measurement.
{"formula": "MoPt2GeSi2", "space_group": "Pmc2_1", "property": "plasma frequency and Fermi velocity", "method": {"name": "r²SCAN", "program": "The DFT code and BoltzTraP2 26.3.1", "known_error": "In our tests on 28 metals, its plasma frequencies missed the measured ones by 13% in the median and were mostly too high, most of all in the magnets Fe and FeSn, at 1.7 and 2.6 times the measured."}, "notes": ["BoltzTraP2 interpolated the bands from 204 irreducible k-points. The sums over the Fermi surface are at 300 K, without spin–orbit coupling. The plasma frequency is Drude's, unscreened. All electrons are taken to have one mean free path λ, which isn't calculated. Correlations that make electrons heavier are left out."], "structure": {"cell": {"a": 3.541, "b": 9.236, "c": 5.542}, "sites": [["Mo", "2a", 0, 0.1087, 0], ["Pt", "2a", 0, 0.2216, 0.4933], ["Pt", "2b", 0.5, 0.4731, 0.4954], ["Ge", "2b", 0.5, 0.0657, 0.6732], ["Si", "2a", 0, 0.3735, 0.8434], ["Si", "2b", 0.5, 0.28, 0.1835]], "relaxed_in": "r²SCAN", "starting_structure": "a calculated one from the Open Quantum Materials Database"}, "values": {"plasma_frequency_eV": 3.54, "rms_fermi_velocity_1e5_m_per_s": 6.17, "resistivity_times_mean_free_path_1e-16_ohm_m2": 25.4, "lowest_plasma_frequency_eV": 2.4, "highest_plasma_frequency_eV": 4.18, "resistivity_times_mean_free_path_along_best_axis_1e-16_ohm_m2": 20.0, "resistivity_times_mean_free_path_along_worst_axis_1e-16_ohm_m2": 54.2}, "ground_state": {"method": "r²SCAN", "program": "dft", "energy_above_hull_meV_per_atom": 5, "magnetic_order": "none"}, "notes_on_the_results": {"notes": ["The plasma frequency is 4.18 eV along a, 3.78 along c and 2.40 along b, with a root mean square of 3.54. On their own k-mesh, these sums have 0.19 states per eV and atom at the Fermi level.", "The resistivity times λ is 20.0 × 10⁻¹⁶ Ω m² along a, 20.1 along c and 54.2 along b, with a harmonic mean of 25.4."]}, "run_times": {"this_property": ["r²SCAN single point with band energies, 3 runs (12 atoms, 240 k-points): from 13 s (bands at 90 k-points) to 41 s (bands at 320 k-points) on 16 vCPUs, summing to 83 s.", "BoltzTraP2, band interpolation and Boltzmann transport, 2 runs (12 atoms, 4 bands): 4 s (90 irreducible k-points) and 4 s (204 irreducible k-points) on 4 vCPUs (Intel Xeon).", "Together these used 23 vCPU-minutes."]}}